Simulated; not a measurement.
{"formula": "YGeF7", "space_group": "P2_1", "property": "spin–orbit splittings at the band edges", "method": {"name": "r²SCAN with spin–orbit coupling", "program": "dft", "known_error": "In our tests on 11 semiconductors with no atom heavier than tellurium, r²SCAN's split-off energies were typically 5% under the measured ones (in Carrier and Wei, arXiv:cond-mat/0403409), while its gaps are usually too narrow, and its spin splittings have had only one test against measurement (Sakano et al., arXiv:1205.3005)."}, "notes": ["The bands, and so the gap, were made self-consistent with spin–orbit coupling, with no atom moved.", "Coordinates of k are in the reciprocal axes of the conventional cell.", "The remaining notes are on the crystal's structure and ground state.", "The gap of a halide in r²SCAN is typically 25 to 35% too narrow, by our tests."], "values": {"r²SCAN_gap_without_the_coupling_eV": 7.12, "r²SCAN_gap_with_the_coupling_eV": 7.12, "valence_top_at": "near k = (0.33, 0, 0.25)", "conduction_bottom_at": "Γ", "valence_spin_splitting_meV": 2, "conduction_spin_splitting_meV": 0, "conduction_spin_splitting_coefficient_α_eV_Å": "under 0.05"}, "structure": {"cell": {"a": 5.806, "b": 5.371, "c": 7.852, "beta": 101.95}, "sites": [["Y", "2a", 0.1629, 0, 0.1879], ["Ge", "2a", 0.3075, 0.0146, 0.7216], ["F", "2a", 0.076, 0.6618, 0.0301], ["F", "2a", 0.0644, 0.8047, 0.7106], ["F", "2a", 0.1122, 0.2795, 0.7065], ["F", "2a", 0.262, 0.0053, 0.4893], ["F", "2a", 0.3616, 0.0275, 0.9551], ["F", "2a", 0.4806, 0.2643, 0.2628], ["F", "2a", 0.4574, 0.7319, 0.2781]], "relaxed_in": "r²SCAN", "starting_structure": "a guess, made by putting other elements into another crystal's structure, and relaxing or resizing it with learned potentials"}, "ground_state": {"method": "r²SCAN", "program": "dft", "energy_above_hull_meV_per_atom": 11, "magnetic_order": "none"}, "notes_on_the_results": {"notes": ["Without the coupling, neither edge is a threefold level that lies clear of the other bands, so no split-off energy is given.", "Spins at the valence edge: the band's two branches lie 2.1 meV apart. The edge is a valley away from the k-points at which time reversal makes them meet, so it has no linear coefficient.", "Spins at the conduction edge: the band's two branches lie within 1 meV of each other. Near Γ they have no splitting that is linear in k, or one with a coefficient under 0.05 eV Å. The fit gives about 0.006, which is too small to be resolved here.", "The remaining notes are on the crystal's structure and ground state.", "The crystal lies 11 meV per atom above another structure of this formula, one built by analogy with a form of YPtF₇, in space group P2_1/c."]}, "run_times": {"this_property": ["r²SCAN+SOC single point with band energies (18 atoms, 36 k-points, with a search for the band edges over many further k-points): 56 s on 16 vCPUs (AMD EPYC)."]}}